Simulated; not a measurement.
{"formula": "Hf2TiNi2Pd2As4", "space_group": "Pm", "property": "Bader charges", "method": {"name": "r²SCAN, with Bader's analysis of the density", "program": "our DFT code", "known_error": "In our tests on over 100 crystals, our DFT code's and VASP's mean charges of an element differed by 0.01 e in the median, and by about 0.3 e at most, in perchlorates, where our DFT code's match a calculation with all the electrons."}, "notes": ["Sites are numbered by element in the order of the structure's list, and are given only where an element's atoms differ by 0.05 e or more.", "A Bader charge is not an oxidation state: in a salt it's usually smaller, and in an alloy it also counts how the atoms share the space.", "Our own script averages the atoms' charges, and gives any maximum of the density on a bond between two like atoms of a non-metal or metalloid to those atoms.", "Electrons between the atoms, as in an electride, count as an atom's unless the density has a maximum there.", "The values leave out spin–orbit coupling."], "structure": {"cell": {"a": 6.4, "b": 3.787, "c": 7.482, "beta": 91.47}, "sites": [["Hf", "1a", 0, 0, 0], ["Hf", "1b", 0.0744, 0.5, 0.3799], ["Ti", "1a", 0.504, 0, 0.8836], ["Ni", "1b", 0.1661, 0.5, 0.7503], ["Ni", "1b", 0.6882, 0.5, 0.1288], ["Pd", "1a", 0.3864, 0, 0.2682], ["Pd", "1a", 0.9005, 0, 0.6258], ["As", "1a", 0.3073, 0, 0.5924], ["As", "1a", 0.7782, 0, 0.3041], ["As", "1b", 0.3001, 0.5, 0.0514], ["As", "1b", 0.7665, 0.5, 0.8167]], "relaxed_in": "r²SCAN", "starting_structure": "a calculated one from the Open Quantum Materials Database"}, "values": {"mean_charges_e": {"Hf": 1.72, "Ti": 1.43, "Ni": -0.17, "Pd": -0.47, "As": -0.9}, "charges_of_unlike_sites_e": {"Hf1": 1.66, "Hf2": 1.78, "As1": -0.64, "As2": -0.88, "As3": -1.13, "As4": -0.94}, "mean_basin_volumes_Å3": {"Hf": 13.4, "Ti": 10.4, "Ni": 12.8, "Pd": 18.4, "As": 20.4}}, "ground_state": {"method": "r²SCAN", "program": "our DFT code", "energy_above_hull_meV_per_atom": 13, "magnetic_order": "none"}, "run_times": {"this_property": ["Our DFT code, r²SCAN single point with Bader charges (11 atoms, 480 k-points): 37 s on 16 vCPUs (AMD EPYC)."]}}